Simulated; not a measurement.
{"series": "the dangling bonds of one stack, in a stack of Al₂O₃ on Al₀.₂₅Ga₀.₇₅N(0001)", "what_changes": "its site", "about": "These values are gathered from the members' own records, and the series may have further members that aren't given here. A pair of members is compared in the methods that have both. The methods disagree on it if two put it in opposite orders, each by more than any stated margin, and it's otherwise too close to tell if one is within that margin. Signs are counted likewise. A percentage is null where the mean size is within the margin. Agreement between methods doesn't show that they're right.", "quantities": [{"quantity": "the level 0/−1, in eV over the valence edge of Al₀.₂₅Ga₀.₇₅N", "methods_and_checks": ["Plane-wave PAW DFT, with waves that fade out about a cutoff of 510 eV and end at 561, the one k-point (¼, ¼, ¼) and 0.01 eV of Gaussian smearing. The meta-GGA r²SCAN and the screened hybrid HSE06 each relaxed all the atoms, at a fixed lattice. Each cell is a periodic stack of 200 to 350 atoms or so, and a charge's images are corrected for in a model of layered dielectrics. Each charge has the lowest form that a search found near that site with the charge kept at the defect. Where a level lies outside the stack's gap, one of its charges is only metastable, and may lie several eV over a form that gives its carrier to the bands. A layer's band edges are calculated apart, in the same functional on a k-mesh, and lined up by the potential at its inner atoms. They are the bulk material's, and lack a thin layer's confinement, though a monolayer's are those of the lone sheet. A crystal's have r²SCAN's shift from spin–orbit coupling, which nothing else has, and a glass's lie in the tails of its bands. Against 10 measured levels of dangling bonds at Si and SiC under SiO₂, HSE06 was 0.58 eV off on average (28% of the gap). That failed our check, as it did no better between like cases than predicting no change. On Si its +1/0 levels were on average 0.31 eV too low (28%), and its 0/−1 levels 0.13 eV too high (12%). On SiC those of a C adatom over a second-layer C, which may not be the measured centre, were 2.01 eV too high (62%). On the hollow site, which was tried afterwards, its +1/0 level was 0.43 eV too low (13%), and its 0/−1 level 0.92 eV too high (28%). Against 46 measured levels of main-group defects in bulk crystals, placed in the middle of such stacks' channels, HSE06 gave a value for 43, and was 0.13 eV off on average (7% of the gap). That missed our marks, but beat predicting no change between like cases. Against 24 measured levels of transition metals placed likewise, HSE06 was 0.18 eV off on average (13% of the gap). That passed our check. Against 9 measured levels in insulators, which are less surely assigned, HSE06 gave a value for 7, and was 0.54 eV off on average (8% of the insulator's calculated gap), mostly too low. That missed our marks, but beat predicting no change between like cases. Against 36 measured valence offsets at insulators, HSE06 was 0.73 eV off on average (36% of their size), mostly too low. That missed our marks, but beat predicting no change between like cases. HSE06's isotropic hyperfine couplings were a median of 22% from 9 measured ones. That missed our marks, but beat predicting no change between like cases. On Al₂O₃ on Al₀.₂₅Ga₀.₇₅N(0001): The disorder of so small a cell leaves a built-in field of about 0.6 V/nm in the film, in HSE06, which shifts its levels with depth. The Al₂O₃ has partly ordered, following the crystal, with its O in five planes, so it is no true glass, though its band edges are taken as the glass's."], "members": [{"member": "a dangling bond on Ga, backed by three N, 0.8 Å into the Al₀.₂₅Ga₀.₇₅N from interface 1, the Ga face, (0001), of Al₀.₂₅Ga₀.₇₅N under Al₂O₃ (at H159)", "HSE06": 3.42, "HISS": 3.99, "TASK": 3.13, "r²SCAN": 2.82}, {"member": "a dangling bond on N, backed by three Al, 1.3 Å into the Al₀.₂₅Ga₀.₇₅N from interface 2, the N face, (000-1), of Al₀.₂₅Ga₀.₇₅N under Al₂O₃ (at H168)", "HSE06": 1.5, "HISS": 1.97, "TASK": 0.93, "r²SCAN": 0.99}, {"member": "a dangling bond on N, backed by three Ga, 1.2 Å into the Al₀.₂₅Ga₀.₇₅N from interface 2, the N face, (000-1), of Al₀.₂₅Ga₀.₇₅N under Al₂O₃ (at H166)", "HSE06": 1.53, "HISS": 1.99, "TASK": 0.96, "r²SCAN": 0.99}, {"member": "a dangling bond on N, backed by two Ga and one Al, 1.3 Å into the Al₀.₂₅Ga₀.₇₅N from interface 2, the N face, (000-1), of Al₀.₂₅Ga₀.₇₅N under Al₂O₃ (at H167)", "HSE06": 1.56, "HISS": 2.01, "TASK": 1.0, "r²SCAN": 1.04}], "agreement": {"margin": 0.05, "HISS against HSE06": {"on_each_member's_sign": {"agree": 4, "disagree": 0}, "on_each_pair's_order": {"agree": 3, "disagree": 0, "too_close_to_tell": 3}, "mean_difference": 0.487, "mean_absolute_difference_as_percent_of_the_mean_size": 24.3, "mean_absolute_difference_in_changes_between_members_as_percent_of_their_mean_size": 6.4}, "TASK against HSE06": {"on_each_member's_sign": {"agree": 4, "disagree": 0}, "on_each_pair's_order": {"agree": 4, "disagree": 0, "too_close_to_tell": 2}, "mean_difference": -0.498, "mean_absolute_difference_as_percent_of_the_mean_size": 24.8, "mean_absolute_difference_in_changes_between_members_as_percent_of_their_mean_size": 14.7}, "r²SCAN against HSE06": {"on_each_member's_sign": {"agree": 4, "disagree": 0}, "on_each_pair's_order": {"agree": 3, "disagree": 0, "too_close_to_tell": 3}, "mean_difference": -0.542, "mean_absolute_difference_as_percent_of_the_mean_size": 27.1, "mean_absolute_difference_in_changes_between_members_as_percent_of_their_mean_size": 5.0}}}, {"quantity": "the formation energy of charge 0, in eV, from the site with its H, with atoms exchanged with their elements", "methods_and_checks": ["Plane-wave PAW DFT, with waves that fade out about a cutoff of 510 eV and end at 561, the one k-point (¼, ¼, ¼) and 0.01 eV of Gaussian smearing. The meta-GGA r²SCAN and the screened hybrid HSE06 each relaxed all the atoms, at a fixed lattice. Each cell is a periodic stack of 200 to 350 atoms or so, and a charge's images are corrected for in a model of layered dielectrics. Each charge has the lowest form that a search found near that site with the charge kept at the defect. Where a level lies outside the stack's gap, one of its charges is only metastable, and may lie several eV over a form that gives its carrier to the bands. A layer's band edges are calculated apart, in the same functional on a k-mesh, and lined up by the potential at its inner atoms. They are the bulk material's, and lack a thin layer's confinement, though a monolayer's are those of the lone sheet. A crystal's have r²SCAN's shift from spin–orbit coupling, which nothing else has, and a glass's lie in the tails of its bands. Against 10 measured levels of dangling bonds at Si and SiC under SiO₂, HSE06 was 0.58 eV off on average (28% of the gap). That failed our check, as it did no better between like cases than predicting no change. On Si its +1/0 levels were on average 0.31 eV too low (28%), and its 0/−1 levels 0.13 eV too high (12%). On SiC those of a C adatom over a second-layer C, which may not be the measured centre, were 2.01 eV too high (62%). On the hollow site, which was tried afterwards, its +1/0 level was 0.43 eV too low (13%), and its 0/−1 level 0.92 eV too high (28%). Against 46 measured levels of main-group defects in bulk crystals, placed in the middle of such stacks' channels, HSE06 gave a value for 43, and was 0.13 eV off on average (7% of the gap). That missed our marks, but beat predicting no change between like cases. Against 24 measured levels of transition metals placed likewise, HSE06 was 0.18 eV off on average (13% of the gap). That passed our check. Against 9 measured levels in insulators, which are less surely assigned, HSE06 gave a value for 7, and was 0.54 eV off on average (8% of the insulator's calculated gap), mostly too low. That missed our marks, but beat predicting no change between like cases. Against 36 measured valence offsets at insulators, HSE06 was 0.73 eV off on average (36% of their size), mostly too low. That missed our marks, but beat predicting no change between like cases. HSE06's isotropic hyperfine couplings were a median of 22% from 9 measured ones. That missed our marks, but beat predicting no change between like cases. On Al₂O₃ on Al₀.₂₅Ga₀.₇₅N(0001): The disorder of so small a cell leaves a built-in field of about 0.6 V/nm in the film, in HSE06, which shifts its levels with depth. The Al₂O₃ has partly ordered, following the crystal, with its O in five planes, so it is no true glass, though its band edges are taken as the glass's."], "members": [{"member": "a dangling bond on Ga, backed by three N, 0.8 Å into the Al₀.₂₅Ga₀.₇₅N from interface 1, the Ga face, (0001), of Al₀.₂₅Ga₀.₇₅N under Al₂O₃ (at H159)", "HSE06": 0.96, "HISS": 1.09, "r²SCAN": 0.93}, {"member": "a dangling bond on N, backed by three Al, 1.3 Å into the Al₀.₂₅Ga₀.₇₅N from interface 2, the N face, (000-1), of Al₀.₂₅Ga₀.₇₅N under Al₂O₃ (at H168)", "HSE06": 2.56, "HISS": 2.58, "r²SCAN": 2.44}, {"member": "a dangling bond on N, backed by three Ga, 1.2 Å into the Al₀.₂₅Ga₀.₇₅N from interface 2, the N face, (000-1), of Al₀.₂₅Ga₀.₇₅N under Al₂O₃ (at H166)", "HSE06": 2.55, "HISS": 2.56, "r²SCAN": 2.43}, {"member": "a dangling bond on N, backed by two Ga and one Al, 1.3 Å into the Al₀.₂₅Ga₀.₇₅N from interface 2, the N face, (000-1), of Al₀.₂₅Ga₀.₇₅N under Al₂O₃ (at H167)", "HSE06": 2.54, "HISS": 2.57, "r²SCAN": 2.42}], "agreement": {"margin": 0.05, "all methods": {"on_each_member's_sign": {"agree": 4, "disagree": 0}, "on_each_pair's_order": {"agree": 3, "disagree": 0, "too_close_to_tell": 3}}, "HISS against HSE06": {"on_each_member's_sign": {"agree": 4, "disagree": 0}, "on_each_pair's_order": {"agree": 3, "disagree": 0, "too_close_to_tell": 3}, "mean_difference": 0.0475, "mean_absolute_difference_as_percent_of_the_mean_size": 2.2, "mean_absolute_difference_in_changes_between_members_as_percent_of_their_mean_size": 7.7}, "r²SCAN against HSE06": {"on_each_member's_sign": {"agree": 4, "disagree": 0}, "on_each_pair's_order": {"agree": 3, "disagree": 0, "too_close_to_tell": 3}, "mean_difference": -0.0975, "mean_absolute_difference_as_percent_of_the_mean_size": 4.5, "mean_absolute_difference_in_changes_between_members_as_percent_of_their_mean_size": 5.6}}}, {"quantity": "the formation energy of charge −1, in eV, from the site with its H, with atoms exchanged with their elements and the Fermi level at the valence edge of Al₀.₂₅Ga₀.₇₅N", "methods_and_checks": ["Plane-wave PAW DFT, with waves that fade out about a cutoff of 510 eV and end at 561, the one k-point (¼, ¼, ¼) and 0.01 eV of Gaussian smearing. The meta-GGA r²SCAN and the screened hybrid HSE06 each relaxed all the atoms, at a fixed lattice. Each cell is a periodic stack of 200 to 350 atoms or so, and a charge's images are corrected for in a model of layered dielectrics. Each charge has the lowest form that a search found near that site with the charge kept at the defect. Where a level lies outside the stack's gap, one of its charges is only metastable, and may lie several eV over a form that gives its carrier to the bands. A layer's band edges are calculated apart, in the same functional on a k-mesh, and lined up by the potential at its inner atoms. They are the bulk material's, and lack a thin layer's confinement, though a monolayer's are those of the lone sheet. A crystal's have r²SCAN's shift from spin–orbit coupling, which nothing else has, and a glass's lie in the tails of its bands. Against 10 measured levels of dangling bonds at Si and SiC under SiO₂, HSE06 was 0.58 eV off on average (28% of the gap). That failed our check, as it did no better between like cases than predicting no change. On Si its +1/0 levels were on average 0.31 eV too low (28%), and its 0/−1 levels 0.13 eV too high (12%). On SiC those of a C adatom over a second-layer C, which may not be the measured centre, were 2.01 eV too high (62%). On the hollow site, which was tried afterwards, its +1/0 level was 0.43 eV too low (13%), and its 0/−1 level 0.92 eV too high (28%). Against 46 measured levels of main-group defects in bulk crystals, placed in the middle of such stacks' channels, HSE06 gave a value for 43, and was 0.13 eV off on average (7% of the gap). That missed our marks, but beat predicting no change between like cases. Against 24 measured levels of transition metals placed likewise, HSE06 was 0.18 eV off on average (13% of the gap). That passed our check. Against 9 measured levels in insulators, which are less surely assigned, HSE06 gave a value for 7, and was 0.54 eV off on average (8% of the insulator's calculated gap), mostly too low. That missed our marks, but beat predicting no change between like cases. Against 36 measured valence offsets at insulators, HSE06 was 0.73 eV off on average (36% of their size), mostly too low. That missed our marks, but beat predicting no change between like cases. HSE06's isotropic hyperfine couplings were a median of 22% from 9 measured ones. That missed our marks, but beat predicting no change between like cases. On Al₂O₃ on Al₀.₂₅Ga₀.₇₅N(0001): The disorder of so small a cell leaves a built-in field of about 0.6 V/nm in the film, in HSE06, which shifts its levels with depth. The Al₂O₃ has partly ordered, following the crystal, with its O in five planes, so it is no true glass, though its band edges are taken as the glass's."], "members": [{"member": "a dangling bond on Ga, backed by three N, 0.8 Å into the Al₀.₂₅Ga₀.₇₅N from interface 1, the Ga face, (0001), of Al₀.₂₅Ga₀.₇₅N under Al₂O₃ (at H159)", "HSE06": 4.38, "HISS": 5.09, "r²SCAN": 3.74}, {"member": "a dangling bond on N, backed by three Al, 1.3 Å into the Al₀.₂₅Ga₀.₇₅N from interface 2, the N face, (000-1), of Al₀.₂₅Ga₀.₇₅N under Al₂O₃ (at H168)", "HSE06": 4.06, "HISS": 4.54, "r²SCAN": 3.43}, {"member": "a dangling bond on N, backed by three Ga, 1.2 Å into the Al₀.₂₅Ga₀.₇₅N from interface 2, the N face, (000-1), of Al₀.₂₅Ga₀.₇₅N under Al₂O₃ (at H166)", "HSE06": 4.08, "HISS": 4.56, "r²SCAN": 3.42}, {"member": "a dangling bond on N, backed by two Ga and one Al, 1.3 Å into the Al₀.₂₅Ga₀.₇₅N from interface 2, the N face, (000-1), of Al₀.₂₅Ga₀.₇₅N under Al₂O₃ (at H167)", "HSE06": 4.11, "HISS": 4.58, "r²SCAN": 3.47}], "agreement": {"margin": 0.05, "all methods": {"on_each_member's_sign": {"agree": 4, "disagree": 0}, "on_each_pair's_order": {"agree": 3, "disagree": 0, "too_close_to_tell": 3}}, "HISS against HSE06": {"on_each_member's_sign": {"agree": 4, "disagree": 0}, "on_each_pair's_order": {"agree": 3, "disagree": 0, "too_close_to_tell": 3}, "mean_difference": 0.535, "mean_absolute_difference_as_percent_of_the_mean_size": 12.9, "mean_absolute_difference_in_changes_between_members_as_percent_of_their_mean_size": 72.7}, "r²SCAN against HSE06": {"on_each_member's_sign": {"agree": 4, "disagree": 0}, "on_each_pair's_order": {"agree": 3, "disagree": 0, "too_close_to_tell": 3}, "mean_difference": -0.642, "mean_absolute_difference_as_percent_of_the_mean_size": 15.5, "mean_absolute_difference_in_changes_between_members_as_percent_of_their_mean_size": 9.1}}}]}